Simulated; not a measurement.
{"formula": "CsEuSiS4", "space_group": "P2_12_12_1", "property": "lattice thermal conductivity", "of": {"temperature_K": 300}, "method": {"name": "the phonons' Boltzmann equation with three-phonon, four-phonon and isotope scattering but none by spins, and wave-like tunnelling between branches, on forces from r²SCAN+rVV10", "program": "The DFT code, phono3py 4.13 and FourPhonon 1.3, with our own scripts for the force constants", "known_error": "In our test of r²SCAN near 300 K on 44 crystals that are bonded in three dimensions, it lay typically 13% above single crystals' measured values and 50% above polycrystals', and one in ten was off by a factor of 2. None of those was a metal or a magnet, or held hydrogen."}, "notes": ["The conductivity is a mean over directions, for the perfect lattice as it is at 0 K, whether or not that survives to this temperature.", "The force constants were fitted to the forces in 70 randomly displaced supercells, without the long-range forces of Born charges, for which the crystal's gap in r²SCAN+rVV10 is too narrow.", "The forces are those of the ferromagnetic state that was calculated, at 0 K. Heat that the spins carry is left out, and so is their scattering of phonons. That scattering would lower the lattice's part, above all where the spins are disordered. In our test at 300 K, MnF₂, MnO and MnTe, and NiO and Fe₂O₃ with a U, came out at 0.7 to 1.4 times their measured conductivities, but Cr₂O₃ at 3.4 times.", "The strongest bonds set the cubic forces' share, which says little of a loosely held atom.", "The carriers' medians are weighted by the heat that each mode carries, and that of the free path needn't be the product of the other two. These medians follow whichever modes still carry the heat, so more scattering can raise them.", "The carriers' speed along a direction is only its part that way, and the figures that name no direction are of the mean.", "Branches are counted from the lowest at each wavevector.", "The phonons' mesh has 189 wavevectors, and a listed mode's share of the heat is that of all its equivalent wavevectors together. The modes nearest Γ also stand for the longer waves that the mesh misses, so their shares, and those of the lowest frequencies, depend on the mesh.", "Tunnelling between branches is in the conductivity, and is left out of the shares of the heat and of the medians.", "An element's sites are numbered in the order in which the structure lists them.", "The heat capacity and the diffusivity too are the vibrations' alone.", "Wavevectors q are in the reciprocal axes of the conventional cell.", "The remaining notes are on the crystal's structure and ground state.", "r²SCAN puts Eu's filled 4f levels too high, which narrows the gap of a compound of divalent Eu or closes it, and its volume can be 5% too small. It also binds trivalent Eu too weakly, by about 0.6 eV for each Eu atom beyond its usual error, in our test against measurement.", "Beside the open 4f shell of trivalent Ce, Eu or Yb, the gap in r²SCAN+rVV10 usually opens at the 4f levels, and was 4 to 8 times too narrow in our tests on five oxides.", "r²SCAN+rVV10 can choose the wrong magnetic order, or give one to a crystal that really has none."], "caution": "The crystal's structure or ground state is in some doubt; see the notes after the results.", "values": {"conductivity_W_per_m_K": 0.91, "conductivity_by_axis_W_per_m_K": {"a": 0.89, "b": 1.3, "c": 0.54}, "isotopically_pure_conductivity_W_per_m_K": 0.92, "conductivity_in_100_nm_grains_W_per_m_K": 0.72, "conductivity_by_axis_within_one_100_nm_grain_W_per_m_K": {"a": 0.71, "b": 1.0, "c": 0.41}, "frequency_below_which_heat_is_carried_in_100_nm_grains_cm-1": {"50%": 34, "90%": 65}, "percent_of_heat_by_the_lowest_three_branches_in_100_nm_grains": 40, "lattice_thermal_diffusivity_mm2_per_s": 0.68, "isochoric_heat_capacity_MJ_per_m3_K": 1.35, "heat_carriers": {"median_free_path_nm": 19, "median_speed_km_per_s": 1.6, "median_lifetime_ps": 11, "percent_of_heat_capacity_that_carries_half_the_heat": 0.84}, "heat_carriers_along_the_best_direction": {"median_speed_km_per_s": 1.3, "median_lifetime_ps": 10, "percent_of_heat_capacity_that_carries_half_the_heat": 0.6}, "heat_carriers_along_the_worst_direction": {"median_speed_km_per_s": 1.2, "median_lifetime_ps": 16, "percent_of_heat_capacity_that_carries_half_the_heat": 0.24}, "frequency_below_which_heat_is_carried_cm-1": {"50%": 30, "90%": 57}, "percent_of_heat_by_frequency_cm-1": {"0 to 20": 21, "20 to 30": 27, "30 to 40": 17, "40 to 50": 15, "50 to 60": 12, "60 to 70": 2, "70 to 80": 1, "80 to 90": 1, "over 90": 4}, "percent_of_heat_by_branch": {"1": 14, "2": 20, "3": 13, "4": 6, "5": 13, "6": 5, "7 to 84": 28}, "modes_that_carry_the_most_heat": [{"branch": 3, "at": "q = (0, 1/7, 0)", "equivalent_wavevectors": 2, "frequency_cm-1": 25, "speed_km_per_s": 3.3, "lifetime_ps": 27, "percent_of_heat": 4.3}, {"branch": 5, "at": "q = (1/9, 1/7, 1/3)", "equivalent_wavevectors": 8, "frequency_cm-1": 34, "speed_km_per_s": 2.4, "lifetime_ps": 12, "percent_of_heat": 2.7}, {"branch": 3, "at": "q = (1/9, 1/7, 0)", "equivalent_wavevectors": 4, "frequency_cm-1": 29, "speed_km_per_s": 2.7, "lifetime_ps": 16, "percent_of_heat": 2.5}, {"branch": 2, "at": "q = (1/9, 0, 0)", "equivalent_wavevectors": 2, "frequency_cm-1": 11, "speed_km_per_s": 1.9, "lifetime_ps": 64, "percent_of_heat": 2.5}, {"branch": 5, "at": "q = (0, 1/7, 1/3)", "equivalent_wavevectors": 4, "frequency_cm-1": 31, "speed_km_per_s": 2.7, "lifetime_ps": 15, "percent_of_heat": 2.5}, {"branch": 2, "at": "q = (0, 1/7, 1/3)", "equivalent_wavevectors": 4, "frequency_cm-1": 20, "speed_km_per_s": 2.0, "lifetime_ps": 27, "percent_of_heat": 2.5}, {"branch": 2, "at": "q = (1/9, 1/7, 1/3)", "equivalent_wavevectors": 8, "frequency_cm-1": 22, "speed_km_per_s": 1.8, "lifetime_ps": 17, "percent_of_heat": 2.4}, {"branch": 3, "at": "q = (1/9, 0, 0)", "equivalent_wavevectors": 2, "frequency_cm-1": 18, "speed_km_per_s": 2.6, "lifetime_ps": 30, "percent_of_heat": 2.3}], "heat_capacity_weighted_anharmonic_linewidth_percent_of_frequency": 2.3, "cubic_forces_at_classical_thermal_displacements_percent_of_harmonic": 20, "four_phonon_percent_of_heat_carrying_phonons_scattering": 9, "tunnelling_percent_of_conductivity": 9}, "structure": {"cell": {"a": 6.466, "b": 6.761, "c": 17.56}, "sites": [["Cs", "4a", -0.0094, 0.0098, 0.0324], ["Eu", "4a", 0.2118, 0.529, 0.7254], ["Si", "4a", 0.2152, 0.0192, 0.3357], ["S", "4a", 0.0432, 0.5169, 0.0915], ["S", "4a", 0.0674, 0.7514, 0.8569], ["S", "4a", 0.1116, 0.2467, 0.8468], ["S", "4a", 0.113, 0.0689, 0.2223]], "relaxed_in": "r²SCAN+rVV10", "starting_structure": "a measured one from the Crystallography Open Database"}, "ground_state": {"method": "r²SCAN+rVV10", "program": "dft", "energy_above_hull_meV_per_atom": 0, "magnetic_order": "ferromagnetic", "kind_of_order_is_decided_in_this_method": false}, "notes_on_the_results": {"notes": ["The conductivity would be 10% higher without four-phonon scattering, and 2% lower in the relaxation-time approximation.", "Our own correction for the longest sound waves, which phono3py's mesh samples poorly, gives 14% of the conductivity.", "The grains' walls are taken to scatter every phonon. The conductivity in grains includes 0.08 W/(m K) of tunnelling, which was calculated again with the walls' scattering added to the modes' widths. The values by axis within one grain include tunnelling.", "Tunnelling isn't calculated again for the mean values without four-phonon scattering and with one isotope of each element, but is held at 0.08 W/(m K).", "By the fitted force constants, the lowest optical mode at Γ is 21 cm⁻¹, moving the atoms mostly along a, with 51% of its kinetic energy on Eu and 40% on S (10% on S4 and 10% on S1); and the lowest mode of the waves that double the cell, at q = (0, 0, 1/2), is 13 cm⁻¹, moving the atoms mostly along a, with 38% of its kinetic energy on Eu, 31% on S and 25% on Cs. Under 40 cm⁻¹ the fit can be off by tens of cm⁻¹, and can hide a weak instability. A mode can be low because its atoms are heavy, so these shares needn't show which atom is held most loosely.", "A separate calculation of its harmonic spectrum, by frozen waves, found no imaginary mode at its own wavevectors.", "The remaining notes are on the crystal's structure and ground state.", "Learned potentials relaxed some other structures of this formula and put them higher, and DFT didn't calculate them, so one may still be lower.", "Its Eu has a moment of about 6 μB, which marks it as trivalent, or nearly so. The real trivalent ion has no moment in its ground state, since its orbital moment, which is left out here, cancels its spin. r²SCAN+rVV10 also puts its one empty majority-spin 4f level at or just above the Fermi level, which closes any real gap or makes it far too narrow.", "The magnetic order is undecided, since the lowest states are too close to rank with confidence."]}, "run_times": {"this_property": ["Drawing of randomly displaced supercells: 3 s on 4 vCPUs (Intel Xeon).", "r²SCAN+rVV10 single point, 74 runs (spin-polarised): from 95 s (84 atoms, 12 k-points) to 7.8 min (140 atoms, 20 k-points) on 16 vCPUs (AMD EPYC), summing to 4.2 h.", "phono3py and FourPhonon, phonon Boltzmann transport with three-phonon scattering and randomly sampled four-phonon processes, after a fit of force constants to given forces (28 atoms, 189 three-phonon q-points): 8.8 min on 16 vCPUs (AMD EPYC).", "Together these used 69 vCPU-hours."]}}